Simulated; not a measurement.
{"formula": "Ba3Mg2Ag4Zn2", "space_group": "P-3m1", "property": "optical response and colour of a metal", "method": {"name": "r²SCAN", "program": "dft", "known_error": "In our tests on 21 metals, its reflectance near 633 nm missed the measured one by 4 percentage points in the median, but by 19 to 28 in copper, TiN and AuAl₂, and in an earlier test by 38 in VN."}, "notes": ["The spectrum is that of independent particles, without local fields or spin–orbit coupling. The free electrons' damping isn't calculated, but taken as 0.1 eV. The transitions between bands are smeared by 0.1 eV, and their lifetimes, which would smooth peaks and dips, are left out.", "A reflectance is a flat surface's at normal incidence, and the colour is that of its mirror reflection in daylight. They and ε are means over polarisations. The film is free-standing and has that mean ε, and the sunlight is AM1.5G. The sphere is far smaller than the wavelength, and a value for a range is a mean over photon energy. The dip is the lowest clear local minimum from 390 to 750 nm, and its place is only rough.", "r²SCAN puts the filled d bands of Ag too high, so any transitions from them begin too low, in a true metal by some tenths of an eV.", "The lowest plasmon is taken as the first energy at which ε₁ rises through zero with an ε₂ under 2, or under 5 if that zero is sharp. The strongest peak of energy loss can lie far higher."], "structure": {"cell": {"a": 4.686, "c": 16.965}, "sites": [["Ba", "1a", 0, 0, 0], ["Ba", "2c", 0, 0, 0.2704], ["Mg", "2d", "1/3", "2/3", 0.4424], ["Ag", "2d", "1/3", "2/3", 0.1347], ["Ag", "2d", "1/3", "2/3", 0.6045], ["Zn", "2d", "1/3", "2/3", 0.8647]], "relaxed_in": "r²SCAN", "starting_structure": "a calculated one from the Alexandria database"}, "values": {"unscreened_plasma_energy_of_free_electrons_eV": 3.82, "least_unscreened_plasma_energy_over_polarisations_eV": 3.04, "polarisation_of_plasmon_and_onset": "across c", "lowest_plasmon_eV": 7.75, "interband_onset_eV": null, "reflectance_percent": {"450 nm": 67, "550 nm": 66, "633 nm": 69, "650 nm": 69}, "permittivity_at_633_nm": {"ε1": -12, "ε2": 12}, "dip_in_reflectance": {"wavelength_nm": 550, "reflectance_percent": 66}, "interband_ε2": {"0.5 eV": 75, "0.75 eV": 38, "1 eV": 32, "1.25 eV": 25, "1.5 eV": 20, "2 eV": 11, "3 eV": 3.3, "5 eV": 2.4}, "plasmonic_quality_−ε1/ε2_at_633_nm": 0.98, "colour_CIELAB": {"L*": 86, "a*": 0, "b*": 0, "C*": 1}, "sunlight_absorbed_by_an_opaque_piece_percent": 30, "daylight_through_a_10_nm_film_percent": 37, "width_of_hyperbolic_range_eV": 0.0, "absorption_of_a_small_sphere_in_water_um2_per_um3": {"400 to 700 nm": 32, "700 to 1350 nm": 5.2}, "mean_interband_ε2_from_800_to_2500_nm": 34}, "ground_state": {"method": "r²SCAN", "program": "dft", "energy_above_hull_meV_per_atom": 88, "magnetic_order": "none"}, "notes_on_the_results": {"notes": ["The free electrons' plasma energy is 3.82 eV (4.2 across c and 3.0 along c). The plasmon is given for light polarised across c, where the crystal conducts best. That polarisation's ε₁ first rises through zero at 4.88 eV, but with an ε₂ of 2.2 that is too damped to count as a plasmon. With such a loss a zero counts only if its width is under a fifth of its energy, and this one's width is 1.65 eV. The lowest zero that is sharp, or has little loss, is the plasmon at 7.75 eV. By axis, the lowest plasmons are: 7.75 eV (a zero at 4.88 eV is too damped) across c and none under 8 eV (a zero at 4.34 eV is too damped) along c.", "Up to 8 eV, the mean ε₂ of the transitions between bands has a local peak of 3.1 at 6.0 eV. For light polarised across c, the ε₂ of the transitions between bands is already over 1 at 0.3 eV, the lowest energy that is looked at, so no onset is given. A clear window, in which it stays under 1 just above the plasmon, is looked for only where the plasmon lies under 5 eV.", "At 633 nm, depending on the polarisation, it reflects 72% across c and 64% along c, a contrast of 7 points by the unrounded values.", "Between 0.5 and 5 eV, a small sphere of it in water absorbs with its most prominent peak at 3.44 eV, where its cross-section for each volume is 158 μm² per μm³ and ε is −3.3 + 1.9i for the polarisation that absorbs most. The sphere's plasmon needs ε₁ near −3.5 and a small ε₂.", "From 5.35 eV to 6.04 eV, ε₁ is negative for one polarisation and positive for another, and that is the widest of several such stretches. But to count as hyperbolic it has to be larger in size than ε₂ in both, and no such range is 0.05 eV wide. Within that stretch it comes nearest at 5.63 eV, where ε is −0.58 + 3.0i across c and 0.60 + 3.0i along c."]}, "run_times": {"this_property": ["r²SCAN single point with independent-particle optics (11 atoms, 225 k-points, 180 bands, k·p interpolation between the k-points): 92 s on 4 vCPUs (AMD EPYC)."]}}